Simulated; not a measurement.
{"formula": "Mg2HgCdS4", "space_group": "I-42m", "property": "large polarons", "method": {"name": "r²SCAN, by Fröhlich's model and Feynman's solution of it, from the band masses, the Born charges and the vibrations at Γ", "program": "dft", "known_error": "In our tests on six simple semiconductors and halides, the electrons' coupling lay within 20% of the value that follows from measurements in five (listed by Devreese, arXiv:cond-mat/0004497) and was half of it in CuCl (whose measured phonon we took from memory), and holes, edges of d or f bands and compounds of Pb, Bi or Po weren't tested."}, "notes": ["Spin–orbit coupling is left out. Where the edge is made of the p, d or f levels of Hg, it can change a mass severalfold, and the other values change with the mass.", "Masses are in electron masses, at the polar phonons' energy from each band edge, and α is the Fröhlich coupling. The model leaves out short-range forces, which can trap a carrier whatever its α.", "The remaining notes are on the crystal's structure and ground state.", "The gap in r²SCAN is typically 20 to 30% too narrow, by our tests."], "structure": {"cell": {"a": 5.799, "c": 11.475}, "sites": [["Mg", "4d", 0, 0.5, 0.25], ["Hg", "2a", 0, 0, 0], ["Cd", "2b", 0, 0, 0.5], ["S", "8i", 0.2479, 0.2479, 0.3673]], "relaxed_in": "r²SCAN", "starting_structure": "a calculated one from the Alexandria database"}, "values": {"electron_frohlich_coupling": 0.937, "electron_polaron_binding_meV": 30, "electron_polaron_mass_m_e": 0.26, "hole_frohlich_coupling": 1.9, "hole_polaron_binding_meV": 62, "hole_polaron_mass_m_e": 1.4, "mean_longitudinal_polar_phonon_meV": 32}, "ground_state": {"method": "r²SCAN", "program": "dft", "energy_above_hull_meV_per_atom": 27, "magnetic_order": "none"}, "notes_on_the_results": {"notes": ["ε∞ is 5.02 and ε₀ is 9.34, and 1/ε∞ − 1/ε₀, as a mean over directions, is 0.0922. The longitudinal polar modes that screen most lie between 8 and 48 meV. One mean stands for them only roughly.", "Electrons, at Γ: the conductivity mass is 0.22, and α uses ⟨√m⟩² = 0.22. Summed over the polar modes, α is 0.94, and with a mean phonon of 32 meV the length √(ħ/2mω) is 23.5 Å. The polaron is bound by 30.1 meV, and its mass is 0.26.", "Holes, at Γ: the conductivity mass is 0.95, and α uses ⟨√m⟩² = 0.89, over 2 bands. Summed over the polar modes, α is 1.90, and with a mean phonon of 32 meV the length √(ħ/2mω) is 11.6 Å. The polaron is bound by 61.8 meV, and its mass is 1.4. With the band's anisotropy, the coupling is taken to add to the polaron's mass as α = 2.09 would in a round band. The bands' mixing, which is left out, would make the polaron heavier. By direction and band, the masses run from about 0.21 to 3.8 or more, so one mass stands for them only roughly."]}, "run_times": {"this_property": ["r²SCAN DFPT Γ-point phonons, permittivity and Born charges with their ground state (8 atoms, 75 k-points, 75-point k-mesh for the density and further k-points of its own for the field's response): 22 s on 16 vCPUs (AMD EPYC).", "r²SCAN single point with band energies (8 atoms, 75 k-points, bands at 49 k-points): 13 s on 4 vCPUs (AMD EPYC).", "Together these used 6.7 vCPU-minutes."]}}